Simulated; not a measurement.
{"formula": "Sr3La(CN2)2F5", "space_group": "Cm", "property": "barrier to an ion's migration", "of": {"ion": "Sr", "charge": 2, "mechanism": "interstitial", "path": "the easiest"}, "method": {"name": "HSE06 in a supercell, on paths from nudged elastic bands in the learned potential PET-MAD", "program": "The DFT code, with UPET 0.3.1 and ASE 3.30 for the paths", "known_error": "In our tests on 21 barriers of charged defects in insulators, nearly all of them vacancies, HSE06 missed the measured one by 0.16 eV on average and was too low in 17, where r²SCAN missed by 0.13 eV."}, "notes": ["The barrier is the least energy, above the lowest form of one isolated interstitial, at which the hops that were found join into an endless path. The energy to make the interstitial, its binding to other defects, and zero-point motion are left out.", "The potential's own figures and the hops' lengths come from structures that the learned potential PET-MAD relaxed and DFT didn't. The potential was trained on r²SCAN, and has no notion of charge.", "HSE06 samples the supercell's whole zone with one special k-point.", "Within one search, any second potential only recalculates the energies, with no atom moved, and its figures aren't given here.", "An element's sites are numbered in the order in which the structure lists them.", "The search follows a limited number of forms and hops, and can miss a lower path.", "Fixed settings of the search for hops, unless a run says otherwise: BFGS relaxes the defect's forms to 0.015 eV/Å or for 150 steps, whichever comes first. Each hop is first relaxed halfway along, in up to 5 of the roomiest ways past the atoms in between. Only hops that may bear on a barrier, and a few more, get a band, by one of those ways. Another way gets one only if its middle lies below that band's top, so a lower way can be missed. A band starts with 5 to 9 images between its ends, and has springs of 1 eV/Å² and the improved tangent. FIRE moves it to 0.3 eV/Å or for 25 steps, and then, with its top image climbing and looser limits for the others, to 0.04 eV/Å or for 80 steps. A band that passes a resting place is split there. A top image that hasn't settled is then moved on its own, by BFGS. A hop is given up if its ends relax to other places, if over 0.12 eV/Å is left on its top image, or if an atom jumps over 2.2 Å between images. In a larger cell BFGS relaxes each form and saddle to 0.01 eV/Å or for 110 steps, with a saddle kept from moving along its unstable mode, or along its band if none is found. It counts as lost there if its fastest atom's distance to one of its 4 nearest neighbours changes by over 0.3 Å. Any band still running 120 minutes into the search is stopped, and so is any relaxation at 180 minutes.", "Fixed settings of the denser bands in PET-MAD: up to 12 hops that still have no saddle, and may decide the easiest path or the barrier that was asked for, get such bands from two starts, and keep the lower. Those have 7 to 35 images between their ends, whatever number the run has set, and springs of 5 eV/Å². FIRE moves them whole for up to 250 steps, and only then do their top images climb, by BFGS. They are given up 220 minutes into the search, and in this potential the search's other two limits on time are 180 minutes longer than usual.", "Fixed settings of DFT's correction of a hop: it takes up to 10 quasi-Newton steps, which start from the potential's force constants and move no atom over 0.2 Å. They end once the next is predicted to change the energy by under 0.02 eV, or 0.06 after the last that is allowed, and that change is added. A saddle whose first forces reach 0.15 eV/Å (rms) is also tested by a step off it, if any step is left. HSE06 takes its own such steps after the semilocal functional's, from that one's geometry and force constants wherever it has settled the cell.", "The remaining notes are on the crystal's structure and ground state.", "The gap in r²SCAN is typically 20 to 30% too narrow, by our tests."], "caution": "Some of these results are doubtful; see the notes after them.", "structure": {"cell": {"a": 6.573, "b": 11.541, "c": 6.548, "beta": 119.81}, "sites": [["Sr", "2a", 0, 0, 0], ["Sr", "4b", 0.1735, 0.3418, 0.3314], ["La", "2a", 0.3319, 0, 0.6646], ["C", "4b", 0.1861, 0.2486, 0.8235], ["N", "4b", 0.1132, 0.3363, 0.7015], ["N", "4b", 0.2604, 0.1604, 0.9427], ["F", "2a", 0.4129, 0, 0.3367], ["F", "2a", 0.6592, 0, 0.0682], ["F", "2a", 0.924, 0, 0.5884], ["F", "4b", 0.061, 0.1383, 0.336]], "relaxed_in": "r²SCAN", "starting_structure": "a calculated one from the Materials Project"}, "values": {"barrier_eV": 0.93, "path_crosses_the_crystal": "in the (2 0 −1) plane", "hops_calculated_in_DFT": [{"between": "form A and form B", "atoms_move_by_Å": [2.11, 1.52, 1.37], "saddle_above_the_lowest_form_eV": 0.9}, {"between": "form A and form B", "atoms_move_by_Å": [2.32, 1.66, 1.52], "saddle_above_the_lowest_form_eV": 0.93}, {"between": "form A and form A", "atoms_move_in_step": false, "atoms_move_by_Å": [3.95, 3.13, 1.52, 1.52], "saddle_above_the_lowest_form_eV": 1.38}], "energy_above_the_lowest_form_eV": {"form A": 0.0, "form B": 0.38}, "neighbours_of_the_ion_that_moves_farthest": {"at_the_limiting_saddle": "4 F at 2.37 to 2.73 Å and 3 N at 2.44 to 2.77 Å", "nearest_other_atom_there": "C at 2.46 Å", "nearest_F_there_had_they_not_moved": "2.27 to 3.51 Å"}, "by_the_learned_potential_alone": {"barrier_without_size_correction_eV": null, "energies_along_the_limiting_hop_without_size_correction_eV": [0.0, 0.16, 0.64, 0.91, 0.83, 0.55, 0.24], "limiting_hop_bows_by_Å": 0.3}}, "ground_state": {"method": "r²SCAN", "program": "dft", "energy_above_hull_meV_per_atom": 0, "magnetic_order": "none"}, "notes_on_the_results": {"notes": ["The supercell has 75 atoms and repeats every 10.4 Å, with the crystal's lattice held. The interstitial is made by adding Sr²⁺, against a uniform background charge, so no polaron goes with it. The lattice is r²SCAN's, and HSE06's own could give another barrier. The potential has no notion of charge, so its own energies may be those of another charge.", "As the potential relaxes it in this supercell, without DFT, the interstitial can rest in several forms. Form A is a pair of Sr atoms 3.03 Å apart, in place of one on a site of Sr1. Form B, which is 0.23 eV higher, is a pair of Sr atoms 3.00 Å apart, in place of one on a site of Sr2.", "The barrier isn't corrected for the strain between the defect and its periodic copies, which is often worth 0.1 eV. The potential's correction, from a cell of 300 atoms (16.2 Å), wasn't applied, since its energies shift there against each other by up to 0.35 eV, which is more than strain would explain, so the cell's size may matter more than usual. With the larger cell's energies, the potential's own barrier would go from 0.91 to 0.99 eV. No elastic band was run there, and its forms and saddles were only relaxed again, so one of them may have turned into another.", "For comparison, r²SCAN by the DFT code puts the limiting saddle 1.00 eV above the same form of the interstitial, in the same supercell, where HSE06 has 0.93.", "On the interstitial as r²SCAN had relaxed it, HSE06 found forces of 0.24 eV/Å (rms), and took 1 step, which moved atoms by up to 0.07 Å. On the saddle as r²SCAN had relaxed it, HSE06 found forces of 0.26 eV/Å (rms), and took 4 steps, which moved atoms by up to 0.35 Å.", "Of 17 candidate hops, the potential has a finished band for 14. The search dropped 1 of the 17 beforehand, for lying over about 5 eV halfway or for sliding to another resting place. With no correction for the cell's size, it has the limiting hop's top at 0.91 eV. The lowest hops that this calculation left to the potential are one from form B to form B, in which 3 atoms move together, by 3.71, 1.37 and 1.37 Å, with its top at 1.20 eV; one from form A to form B, in which 3 atoms move together, by 3.61, 1.66 and 1.52 Å, at 1.34 eV; one from form A to form A, in which 4 atoms move, but not in step, by 3.76, 3.14, 1.52 and 1.52 Å, at 1.66 eV. Those with no finished band include one from form B to form B, in which 3 atoms move, by 4.04, 1.37 and 1.37 Å, whose roughly relaxed middle lies at 1.09 eV (though its saddle is probably over 1.24).", "The potential's own barrier has no value, since the interstitial's forms shift against each other by 0.35 eV between supercells of 75 and 300 atoms. Taken as they stand, its energies give 0.91 eV in this supercell."]}, "run_times": {"this_property": ["HSE06 single point, 16 runs: from 9 s (15 atoms, 20 k-points) to 70 s (76 atoms, 1 k-point, charged cell) on 16 vCPUs, summing to 10 min.", "r²SCAN single point, 14 runs: from 9 s (15 atoms, 20 k-points) to 25 s (76 atoms, 1 k-point, charged cell) on 4 vCPUs (AMD EPYC), summing to 5.0 min.", "The learned potential PET-MAD, relaxations and nudged elastic bands for an interstitial's hops, then single points of the smaller cell in PET-OMat (76 atoms, at least 14 paths, minima and saddles relaxed again with 301 atoms): 5.1 h on 16 vCPUs (AMD EPYC).", "The learned potential PET-MAD, finite-difference Hessian to precondition DFT's steps, 5 runs (76 atoms): 98 s to 1.8 min each on 4 vCPUs (AMD EPYC), summing to 8.6 min.", "Together these used 85 vCPU-hours."]}}